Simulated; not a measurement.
{"formula": "Al2C", "space_group": "P6_3/mmc", "property": "orbital make-up of the electronic states", "method": {"name": "r²SCAN, with Löwdin's projections of the states", "program": "our DFT code", "known_error": "In our tests on 61 crystals, our DFT code and VASP agreed within 0.05 eV on a centre and 1 point on a share nine times in ten, but another choice of orbitals often changes a share by 10 to 60% of itself, and typically moves a centre by 0.1 eV, or by 0.3 for an early metal's d and 0.7 for a metal's p."}, "notes": ["Our DFT code projects the states on free atoms' orbitals, made orthogonal by Löwdin's method, and our own script averages over energy, so counts and shares are approximate.", "A shell's centre is the mean energy of the middle 80% of its filled states, over all its element's atoms, and its marks are the means around their 10% and 90% points. Its count includes its share of the bonds, so a formally empty shell has one too.", "Energies are from the valence-band top, and states are counted down to −17 eV. A shell may have gaps between its marks, so its centre is a mean and needn't be a level. Weight in a distant band can pull a mark far out, and the centre too.", "The shares of the highest filled and the lowest empty state are means over any states that are degenerate with them. Those within 0.3 eV can differ, since a flatter band nearby can outweigh that state.", "The rest of the states lies in shells that aren't named, such as most elements' outer s, or in no orbital, as between the atoms."], "caution": "The crystal's structure or ground state is in some doubt; see the notes after the results.", "values": {"filled_shells": {"Al 3p": {"electrons_per_atom": 1.7, "centre_eV": null, "lower_mark_eV": null, "upper_mark_eV": -1.2}, "C 2p": {"electrons_per_atom": 3.9, "centre_eV": -4.0, "lower_mark_eV": -7.3, "upper_mark_eV": -1.3}}, "shares_within_0.3_eV_of_the_valence_band_top_percent": {"C 2p": 51, "Al 3p": 41, "the rest": 8}, "shares_within_0.3_eV_of_the_conduction_band_bottom_percent": {"Al 3p": 62, "C 2p": 3, "the rest": 35}, "shares_of_the_highest_filled_state_percent": {"C 2p": 54, "Al 3p": 41, "the rest": 5}, "shares_of_the_lowest_empty_state_percent": {"Al 3p": 63, "the rest": 37}}, "structure": {"cell": {"a": 3.121, "c": 9.332}, "sites": [["Al", "4f", "1/3", "2/3", 0.1096], ["C", "2a", 0, 0, 0]], "relaxed_in": "r²SCAN", "starting_structure": "a calculated one from the Alexandria database"}, "ground_state": {"method": "r²SCAN", "program": "our DFT code", "energy_above_hull_meV_per_atom": 101, "magnetic_order": "none"}, "notes_on_the_results": {"notes": ["Part of Al 3p lies far down, among the s bands, which pull its lower mark down to −13.0 eV, and can pull its centre too, which comes out at −5.36 eV, so neither is given as a value.", "The remaining notes are on the crystal's structure and ground state.", "In r²SCAN, a gap as narrow as this crystal's is often half the real one, or less."]}, "run_times": {"this_property": ["Our DFT code, r²SCAN single point with density of states (6 atoms, 676 k-points, 2,400-point k-mesh for the density of states): 9 s on 4 vCPUs (AMD EPYC)."]}}